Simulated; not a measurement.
{"formula": "ScFeIn5", "space_group": "P4/mmm", "property": "relaxed structure and formation energy", "method": {"name": "r²SCAN", "program": "dft", "known_error": "On magnetic metals in our tests, it missed measured formation enthalpies by 0.08 eV per atom and volumes by 2% on average. Its competing phases and elements may have used any of our builds. Put on one zero, their energies agreed within 0.13 meV per atom in nine of ten, but about one magnetic run in fifty ended in another state."}, "notes": ["A learned potential took the relaxation's first steps, and DFT finished it. No distortion of lower symmetry was looked for, except any that an order of spins or orbitals brings, so the crystal may be unstable against one.", "The hull is built from a list of measured and predicted phases of these elements, in the same method. Most of those were relaxed by a learned potential and then loosely by DFT, which in a few left the potential's cell as it was.", "In our tests the cohesive energies of 22 transition metals missed by 0.4 eV per atom on average, and a compound carries its elements' errors in proportion.", "The states at the Fermi level are averaged over about 0.1 eV.", "A label such as In1 counts that element's sites, in the structure's order.", "The formation energy is relative to hcp Sc (ferromagnetic in r²SCAN, unlike the real metal; the moments lower that metal by about 40 meV per Sc atom), ferromagnetic bcc Fe and tetragonal In.", "Our list of phases has no other structure of this formula, so none was compared.", "r²SCAN puts the magnetic metals Cr, Fe and Co too low in energy beside many of their compounds, so one that has been made can seem unstable, most of all where that element is among its competing phases. In our tests, the formation energies of CoSb, Co₂P, Zr₂Co, HfCo₂, FeGe, FeSi and Cr₃Si lay about 0.1 to 0.2 eV per atom above measured ones, but those of Pt's alloys with Cr or Fe (CrPt₃, FePt, FePt₃ and Fe₃Pt) lay about as far below.", "r²SCAN can give a metal moments that are too large, or that the real one lacks, and can choose the wrong order."], "values": {"formation_energy_eV_per_atom": -0.19, "energy_above_hull_meV_per_atom": 43, "cohesive_energy_eV_per_atom": 3.15, "band_gap_eV": 0.0, "states_at_fermi_level_per_eV_per_atom": 0.32, "unenhanced_sommerfeld_coefficient_mJ_per_K2_per_mol_of_atoms": 0.75, "density_g_per_cm3": 7.36, "volume_Å3_per_atom": 21.76, "magnetic_order": "antiferromagnetic", "kind_of_order_is_decided_in_this_method": true, "net_moment_μB_per_formula_unit": 0.0, "dimensions_of_bonding": 3, "is_polar": false, "nearest_neighbours_Å": {"Fe–In": 2.72, "In–In": 2.98, "Sc–In": 3.16}, "neighbours": {"Sc": "12 In (8 at 3.16 and 4 at 3.21 Å)", "Fe": "8 In at 2.72 Å [cube]", "In1": "8 In at 3.16 Å and 4 Sc at 3.21 Å [cuboctahedron]", "In2": "2 Fe at 2.72 Å, 7 In (1 at 2.98, 2 at 3.16 and 4 at 3.21 Å) and 2 Sc at 3.16 Å"}, "shortest_distances_of_other_pairs_Å": {"Sc–Fe": 3.69}, "lowest_mixture_of_other_formulas": [{"formula": "Sc2In9", "space_group": "P-3m1", "share_of_atoms": 0.786, "formation_energy_eV_per_atom": -0.297, "structure_is_from": "our own calculations"}, {"formula": "Fe", "share_of_atoms": 0.143}, {"formula": "In", "share_of_atoms": 0.071}], "energy_above_that_mixture_meV_per_atom": 43}, "structure": {"cell": {"a": 4.543, "c": 7.379}, "sites": [["Sc", "1a", 0, 0, 0], ["Fe", "1b", 0, 0, 0.5], ["In", "1c", 0.5, 0.5, 0], ["In", "4i", 0, 0.5, 0.298]], "relaxed_in": "r²SCAN", "before_relaxation": {"source": "a calculated one from the Alexandria database", "space_group": "P4/mmm", "cell": {"a": 4.543, "c": 7.369}, "sites": [["Sc", "1a", 0, 0, 0], ["Fe", "1b", 0, 0, 0.5], ["In", "1c", 0.5, 0.5, 0], ["In", "4i", 0, 0.5, 0.301]]}}, "notes_on_the_results": {"notes": ["The relaxed crystal is itself among the listed phases, one built by analogy."]}, "run_times": {"relaxation_and_ground_state": ["The learned potential PET-OMat, first guess at the structure, which DFT may not use (7 atoms): 7 s on 4 vCPUs (Intel Xeon).", "r²SCAN single point, 13 runs: from 8 s (7 atoms, 294 k-points, light settings) to 70 s (14 atoms, 147 k-points, spin-polarised, light settings) on 4 vCPUs, summing to 5.5 min.", "r²SCAN single point, 4 runs (14 atoms, spin-polarised): from 16 s (150 k-points, light settings) to 19 s (144 k-points, light settings) on 16 vCPUs (AMD EPYC), summing to 71 s.", "r²SCAN relaxation, 2 runs (spin-polarised): 17 s (7 atoms, 256 k-points, 5 steps) and 17 s (14 atoms, 147 k-points, 4 steps) on 16 vCPUs (AMD EPYC).", "r²SCAN single point with band energies (14 atoms, 288 k-points, bands at 90 k-points, spin-polarised): 28 s on 16 vCPUs (AMD EPYC).", "Together these used 58 vCPU-minutes."]}}